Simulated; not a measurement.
{"formula": "Ca6ZnAl2", "space_group": "Immm", "property": "relaxed structure and formation energy", "method": {"name": "r²SCAN", "program": "dft", "known_error": "On alloys and other crystals with few anions or none in our tests, it missed measured formation enthalpies by 0.05 eV per atom and volumes by 1.5% on average. Its competing phases and elements may have used any of our builds. Put on one zero, their energies agreed within 0.13 meV per atom in nine of ten, but about one magnetic run in fifty ended in another state."}, "notes": ["A learned potential took the relaxation's first steps, and DFT finished it. No distortion of lower symmetry was looked for, except any that an order of spins or orbitals brings, so the crystal may be unstable against one.", "The hull is built from a list of measured and predicted phases of these elements, in the same method. Most of those were relaxed by a learned potential and then loosely by DFT, which in a few left the potential's cell as it was.", "The states at the Fermi level are averaged over about 0.1 eV.", "A label such as Ca1 counts that element's sites, in the structure's order.", "The formation energy is relative to fcc Ca, hcp Zn and fcc Al.", "Our list of phases has no other structure of this formula, so none was compared.", "r²SCAN can give a metal moments that are too large, or that the real one lacks, and can choose the wrong order."], "structure": {"cell": {"a": 10.098, "b": 10.462, "c": 10.93}, "sites": [["Ca", "8l", 0, 0.2939, 0.3294], ["Ca", "8m", 0.1951, 0, 0.2496], ["Ca", "8n", 0.1761, 0.2661, 0], ["Zn", "2a", 0, 0, 0], ["Zn", "2c", 0.5, 0.5, 0], ["Al", "4e", 0.3626, 0, 0], ["Al", "4j", 0.5, 0, 0.3817]], "relaxed_in": "r²SCAN", "before_relaxation": {"source": "a calculated one from the Alexandria database", "space_group": "Immm", "cell": {"a": 10.122, "b": 10.5, "c": 10.825}, "sites": [["Ca", "8l", 0, 0.2909, 0.3288], ["Ca", "8m", 0.1971, 0, 0.2513], ["Ca", "8n", 0.1773, 0.2648, 0], ["Zn", "2a", 0, 0, 0], ["Zn", "2c", 0.5, 0.5, 0], ["Al", "4e", 0.3629, 0, 0], ["Al", "4j", 0.5, 0, 0.3804]]}}, "values": {"formation_energy_eV_per_atom": -0.128, "energy_above_hull_meV_per_atom": 77, "cohesive_energy_eV_per_atom": 2.48, "band_gap_eV": 0.0, "states_at_fermi_level_per_eV_per_atom": 0.78, "unenhanced_sommerfeld_coefficient_mJ_per_K2_per_mol_of_atoms": 1.84, "density_g_per_cm3": 2.07, "volume_Å3_per_atom": 32.08, "magnetic_order": "ferromagnetic", "kind_of_order_is_decided_in_this_method": true, "net_moment_μB_per_formula_unit": 0.12, "dimensions_of_bonding": 3, "is_polar": false, "nearest_neighbours_Å": {"Al–Al": 2.59, "Ca–Al": 3.16, "Ca–Zn": 3.3}, "neighbours": {"Ca1": "3 Al (1 at 3.16 and 2 at 3.17 Å), 1 Zn at 3.60 Å and 9 Ca at 3.73 to 4.03 Å", "Ca2": "2 Al at 3.21 and 3.40 Å, 2 Zn at 3.37 Å and 9 Ca at 3.75 to 3.94 Å", "Ca3": "3 Al (2 at 3.29 and 1 at 3.36 Å), 1 Zn at 3.30 Å and 9 Ca at 3.56 to 4.03 Å", "Zn1": "8 Ca (4 at 3.30 and 4 at 3.37 Å)", "Zn2": "8 Ca (4 at 3.37 and 4 at 3.60 Å)", "Al1 and Al2": "1 Al at 2.59 to 2.77 Å and 8 Ca at 3.16 to 3.40 Å"}, "shortest_distances_of_other_pairs_Å": {"Zn–Al": 3.66}, "lowest_mixture_of_other_formulas": [{"formula": "Ca8Al3", "space_group": "P-1", "share_of_atoms": 0.728, "formation_energy_eV_per_atom": -0.185, "structure_is_from": "the Materials Project"}, {"formula": "Ca3Zn3Al", "space_group": "Cmcm", "share_of_atoms": 0.167, "formation_energy_eV_per_atom": -0.303, "structure_is_by_analogy": true}, {"formula": "Ca5Zn3", "space_group": "I4/mcm", "share_of_atoms": 0.106, "formation_energy_eV_per_atom": -0.191, "structure_is_from": "the Materials Project"}], "energy_above_that_mixture_meV_per_atom": 77}, "run_times": {"relaxation_and_ground_state": ["The learned potential PET-MAD, first guess at the structure, which DFT may not use (18 atoms): 8 s on 4 vCPUs (AMD EPYC).", "r²SCAN single point, 2 runs (18 atoms): 17 s (72 k-points, light settings) and 38 s (16 k-points, spin-polarised) on 4 vCPUs (AMD EPYC).", "r²SCAN single point, 8 runs: from 9 s (18 atoms, 192 k-points) to 76 s (18 atoms, 192 k-points, spin-polarised) on 16 vCPUs, summing to 4.6 min.", "r²SCAN relaxation, 2 runs (18 atoms, 72 k-points): 10 s (4 steps) and 66 s (spin-polarised, 9 steps) on 16 vCPUs (AMD EPYC).", "r²SCAN single point with band energies (18 atoms, 192 k-points, bands at 90 k-points, spin-polarised): 77 s on 16 vCPUs (AMD EPYC).", "Together these used 2.0 vCPU-hours."]}}